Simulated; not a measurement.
{"formula": "ZrMnCoSi2", "space_group": "I-4m2", "property": "magnetic ordering temperature, exchange couplings and magnons", "method": {"name": "r²SCAN linear response, with a classical Monte Carlo", "program": "The DFT code and UppASD 6.0.2"}, "notes": ["The spins are turned slightly, with all the electrons free to relax, and the energy is mapped on E = −Σ J e·e over pairs of unit vectors, so a positive J favours parallel spins.", "The Curie–Weiss temperature is much rougher than an ordering temperature, and can have the wrong sign where couplings compete.", "A coupling's neighbours are the number of such pairs that an atom of its first site has, on average.", "The remaining notes are on the crystal's structure and ground state.", "r²SCAN puts the magnetic metals Cr, Fe and Co too low in energy beside many of their compounds, so one that has been made can seem unstable, most of all where that element is among its competing phases.", "r²SCAN can give a metal moments that are too large, or that the real one lacks, and can choose the wrong order."], "caution": "Some of these results are doubtful; see the notes after them.", "values": {"curie_temperature_K": 764, "mean_field_temperature_K": 1350, "curie_weiss_temperature_K": 380, "model_keeps_the_order": true, "magnon_bandwidth_meV": 1130, "mean_spins_with_what_they_induce_μB": {"Mn": 3.42, "Co": 1.07}, "chief_couplings": [{"pair": "Mn–Co", "distance_Å": 2.64, "neighbours": 4, "J_meV": 99.3}, {"pair": "Mn–Co", "distance_Å": 6.35, "neighbours": 8, "J_meV": 8.7}, {"pair": "Mn–Mn", "distance_Å": 3.74, "neighbours": 4, "J_meV": -16.0}, {"pair": "Mn–Mn", "distance_Å": 5.29, "neighbours": 4, "J_meV": -16.4}, {"pair": "Co–Co", "distance_Å": 3.74, "neighbours": 4, "J_meV": -6.5}, {"pair": "Co–Co", "distance_Å": 5.78, "neighbours": 8, "J_meV": -4.6}]}, "structure": {"cell": {"a": 3.74, "c": 10.275}, "sites": [["Zr", "2a", 0, 0, 0], ["Mn", "2c", 0, 0.5, 0.25], ["Co", "2d", 0, 0.5, 0.75], ["Si", "4e", 0, 0, 0.3871]], "relaxed_in": "r²SCAN", "starting_structure": "a calculated one from the Open Quantum Materials Database"}, "ground_state": {"method": "r²SCAN", "program": "dft", "energy_above_hull_meV_per_atom": 41, "magnetic_order": "ferromagnetic"}, "notes_on_the_results": {"notes": ["In this calculation it is a metal.", "All of one atom's couplings add up to: Mn +285, Co +404 meV. The model fades them out between 12 and 24 Å, and each sum is of the faded ones, though the chief couplings are given whole.", "In the model this order is stable against every small turn, so no spiral, canting or other order lies lower.", "Pairs with the small moments of Co carry 83% of the couplings. Such moments change their size as they turn, which the model leaves out, so the temperatures are rough. Couplings that oppose this order cancel 33% of those that favour it. The Monte Carlo's figure is sensitive to errors in that share.", "The magnons are from linear spin-wave theory without anisotropy, and the stiffness D of ħω = Dq² is 405 meV Å². That is an exchange stiffness A of 10 pJ/m. But the long waves depend too much on distant couplings for that to be given as a value. The higher magnons would be broadened by the electrons' spin flips.", "The response is on a k-mesh of 1,176 points, with a smearing of 0.1 eV.", "A metal's distant couplings converge slowly. In our test on 142 metals of up to 16 atoms, by the force theorem, a k-mesh 1.5 times as fine, with the couplings faded out by 36 Å, changed the mean-field temperature by a median 1%. It changed those stiffnesses and magnon speeds that we would give as values by a median 3%, and one in ten by over 14%, and it reversed the order's stability against small turns in 9 of the metals."]}, "run_times": {"this_property": ["r²SCAN single point (5 atoms, 200 k-points, spin-polarised, light settings): 7 s on 4 vCPUs (Intel Xeon).", "r²SCAN single point with exchange couplings (5 atoms, 1,176 k-points, spin-polarised): 6.6 min on 4 vCPUs (Intel Xeon).", "UppASD, classical Heisenberg Monte Carlo temperature scan with the model's ground state and spin waves (2 spins and 1,596 couplings per cell, supercells of some thousands of spins): 6.5 min on 4 vCPUs (AMD EPYC).", "Together these used 53 vCPU-minutes."]}}